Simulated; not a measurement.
{"material": "TaC on GaSb(110)", "family": "semiconductors under one contact", "design": {"semiconductor": "GaSb", "face": "(110)", "contact": "TaC"}, "name": "TaC on GaSb(110)", "semiconductor": "GaSb", "semiconductor_face": "(110)", "contact": "TaC", "contact_structure": "rock salt", "contact_space_group": "Fm-3m", "spin": "none, so any magnetic order is left out", "terminating_element": null, "segregated_element": null, "method": "Periodic cells of alternating semiconductor and contact, each with two interfaces and its own orientation of the contact, which takes the strain. The learned potential PET-MAD chose each cell's endings and arrangement. Our DFT code then relaxed all but the semiconductor's middle in r²SCAN (PAW, 480 eV). A barrier joins r²SCAN's Fermi level to the bulk's HSE06 band edges through the electrostatic potential in that middle, with spin–orbit coupling in the valence edge. It and the interface energy are means of the cell's two interfaces. The interface energy is against the bulk semiconductor and the strained contact, whose strain energy is the learned potential's, at the chemical potentials given, which are in the middle of any range that is left free, and against the pure element for any added atoms. That with no reservoir has each cell at the potentials that favour it least, of those that the two crystals allow. A relaxation has settled once its forces are under 0.12 eV/Å and the next step promises under 0.03 eV, or once they are under 0.35 eV/Å and two steps have gained under 0.03 eV.", "check_against_measurements": {"summary": "The calculated electron barriers were compared with 84 published values, for cleanly laid metals and a few silicides on 16 semiconductors, and their difference between two semiconductors under one contact was 0.42 eV off (root mean square), or 0.38 eV without two partly finished cases. Diamond, SiC, GaN and ZnO were then set aside, as their barriers had been 0.6 to 1.2 eV off in separate checks of changing the contact, and on the other eleven it was 0.30 eV off, against 0.58 eV for predicting none, with barriers that were 0.16 eV too low on average, and nearly 0.4 eV on ZnS, ZnTe and CdTe. The difference between two contacts on one III–V crystal was worse than predicting none, and so was that between two nitrides or other such compounds on Si or Ge. On Ge, counting a later comparison, six of the seven contacts that were calculated under 0.35 eV measure 0.49 to 0.60. The ordered alloys, InAs, GaSb, AlSb, AlP, BP, BAs, BeTe, CdSe, the polar faces of CdS, compound contacts on any of these but Si and Ge, hole barriers, interface energies and the effect of changing the face are unchecked.", "properties": {"electron barrier": {"bar": "missed, with an error in a change of 0.42 eV, against a bar of 0.40 and 1.50 for predicting no change, once two partly finished cases are counted", "least_change_taken_as_resolved": "0.45 eV"}}, "failed": {"a barrier's change between two contacts on one III–V crystal": "an error in a change of 0.22 eV, against a bar of 0.40 and 0.17 for predicting no change", "a barrier's change between two nitrides or other such compounds on Si or Ge": "an error in a change of 0.36 eV, against a bar of 0.40 and 0.26 for predicting no change"}}, "notes": ["every interface is clean and at 0 K; the search lets the outer 3 to 4 Å of each crystal mix, which for a reactive metal can take up most or all of the contact, as that may be only 11 Å thick", "the search is short and can miss the lowest arrangement, and the barriers have no image lowering or band bending", "the k-mesh is shifted to leave out the zone's centre, so states at a band's very edge aren't sampled; a negative barrier means that the Fermi level lies in the band, and its size is rough", "VASP supplied the band edges' small steps from the k-mesh to the true extrema, and the spin–orbit shift"], "caution": "Some of these results are doubtful; see the notes after them.", "electron_barrier_eV": 0.25, "hole_barrier_eV": 0.29, "hse06_band_gap_eV": 0.54, "interface_energy_J_per_m2": 1.44, "interface_energy_with_no_reservoir_J_per_m2": 2.14, "values_are": "means over the cells", "cells_without_a_result": 0, "barrier_standard_error_eV": 0.1, "barrier_standard_error_is": "from the 0.14 eV by which such a contact's cells usually scatter", "chemical_potentials_against_the_elements_eV": {"Ga": -0.23, "Sb": -0.23, "Ta": -0.74, "C": -0.74}, "cells": [{"contact_face": "(100)", "contact_strains_percent": [3.1, -2.8], "area_angstrom2": 79.8, "formula": "C41Ga36Sb35Ta48", "electron_barrier_eV": 0.25, "hole_barrier_eV": 0.28, "interface_energy_J_per_m2": 1.45, "rough_electron_barriers_at_the_semiconductors_upper_and_lower_faces_from_the_field_in_its_middle_eV": [0.15, 0.36], "k_mesh": [4, 2, 1], "largest_force_eV_per_angstrom": 0.099, "relaxation_settled": true, "thickest_mixed_layer_angstrom": 0.0, "contact_atoms": 89, "contact_atoms_over_3.6_angstrom_from_the_semiconductors": 64, "structure_from_the_learned_potential": {"lattice_angstrom": [[0.0, 6.132, 0.0], [-13.008, 0.0, 0.0], [3.945, -1.461, 38.876]], "species": ["C", "C", "C", "C", "C", "C", "C", "C", "Ta", "Ta", "Ta", "Ta", "Ta", "Ta", "Ta", "Ta", "Ta", "Ta", "Ta", "Ta", "Ta", "Ta", "Ta", "Ta", "C", "C", "C", "C", "C", "C", "Sb", "Sb", "Ga", "Ga", "Ga", "Sb", "Ga", "Ga", "Sb", "Sb", "Ga", "Ga", "Ga", "Sb", "Sb", "Ga", "Sb", "Sb", "Sb", "Sb", "Ga", "Ga", "Ga", "Sb", "Sb", "Sb", "Ga", "Ga", "Ga", "Sb", "Sb", "Sb", "Ga", "Ga", "Ga", "Sb", "Sb", "Sb", "Ga", "Ga", "Ga", "Sb", "Sb", "Sb", "Ga", "Ga", "Ga", "Sb", "Sb", "Sb", "Ga", "Ga", "Ga", "Sb", "Ga", "Sb", "Ga", "Sb", "Ga", "Ga", "Ga", "Sb", "Ga", "Sb", "Sb", "Ga", "Sb", "Sb", "Sb", "Ga", "Ga", "C", "C", "C", "Ta", "Ta", "Ta", "Ta", "Ta", "Ta", "Ta", "Ta", "Ta", "Ta", "Ta", "Ta", "Ta", "Ta", "Ta", "Ta", "C", "C", "C", "C", "C", "C", "C", "C", "C", "C", "C", "C", "C", "C", "C", "C", "Ta", "Ta", "Ta", "Ta", "Ta", "Ta", "Ta", "Ta", "C", "C", "C", "C", "C", "C", "C", "C", "Ta", "Ta", "Ta", "Ta", "Ta", "Ta", "Ta", "Ta"], "cartesian_positions_angstrom": [[-2.838, 0.559, -16.105], [-2.843, 3.61, -16.091], [-6.097, 3.628, -16.056], [-6.112, 0.545, -16.048], [-12.611, 3.611, -16.041], [-12.594, 0.552, -16.037], [-9.358, 3.622, -16.015], [-9.363, 0.55, -16.012], [-1.228, 5.174, -16.161], [-4.458, 5.191, -16.149], [-10.97, 2.081, -16.154], [-4.492, 2.053, -16.134], [-7.74, 2.079, -16.132], [-10.985, 5.151, -16.079], [-1.205, 2.054, -16.107], [-7.73, 5.166, -16.048], [-2.841, 3.606, -14.019], [-5.975, 3.645, -13.97], [-12.698, 3.661, -13.949], [-2.847, 0.56, -13.954], [-12.685, 0.491, -13.928], [-9.394, 3.687, -13.903], [-5.994, 0.535, -13.912], [-9.396, 0.505, -13.89], [-4.438, 2.112, -13.859], [-4.438, 5.13, -13.836], [-1.221, 5.133, -13.851], [-7.772, 5.15, -13.79], [-11.001, 5.146, -13.806], [-1.253, 2.093, -13.749], [-11.081, 2.063, -12.126], [-7.549, 2.185, -12.077], [-7.326, 5.559, -11.774], [-4.297, 5.89, -11.781], [-1.731, 1.431, -11.652], [-0.079, 4.953, -10.019], [-1.88, 3.03, -9.766], [-11.017, 3.288, -9.76], [-4.28, 4.287, -9.718], [-8.667, 4.676, -9.659], [-6.636, 2.988, -9.618], [-4.265, 6.043, -7.658], [-0.0, 6.087, -7.639], [-10.892, 1.616, -7.63], [-2.132, 1.526, -7.583], [-8.717, 0.103, -7.529], [-6.461, 1.433, -7.53], [0.0, 4.599, -5.42], [-8.672, 4.599, -5.42], [-4.336, 4.599, -5.42], [-10.84, 3.066, -5.42], [-6.504, 3.066, -5.42], [-2.168, 3.066, -5.42], [-10.84, 1.533, -3.252], [-6.504, 1.533, -3.252], [-2.168, 1.533, -3.252], [-8.672, 0.0, -3.252], [-4.336, 0.0, -3.252], [0.0, 0.0, -3.252], [-8.672, 4.599, -1.084], [-4.336, 4.599, -1.084], [0.0, 4.599, -1.084], [-6.504, 3.066, -1.084], [-2.168, 3.066, -1.084], [-10.84, 3.066, -1.084], [-6.504, 1.533, 1.084], [-2.168, 1.533, 1.084], [-10.84, 1.533, 1.084], [-4.336, 0.0, 1.084], [0.0, 0.0, 1.084], [-8.672, 0.0, 1.084], [-4.336, 4.599, 3.252], [0.0, 4.599, 3.252], [-8.672, 4.599, 3.252], [-2.168, 3.066, 3.252], [-10.84, 3.066, 3.252], [-6.504, 3.066, 3.252], [-2.168, 1.533, 5.42], [-10.84, 1.533, 5.42], [-6.504, 1.533, 5.42], [0.0, 0.0, 5.42], [-8.672, 0.0, 5.42], [-4.336, 0.0, 5.42], [-0.02, 4.513, 7.539], [-10.803, 3.133, 7.546], [-4.321, 4.531, 7.559], [-6.536, 3.116, 7.564], [-8.667, 4.707, 7.644], [-2.173, 2.943, 7.672], [-12.792, 6.066, 9.632], [-4.595, 6.092, 9.659], [-2.181, 1.199, 9.746], [-8.672, 0.267, 9.76], [-10.904, 1.75, 9.792], [-6.469, 1.786, 9.85], [-1.773, 2.647, 11.856], [-8.67, 5.207, 12.121], [-12.054, 5.213, 12.144], [-5.247, 5.191, 12.163], [-11.86, 2.154, 12.4], [-5.424, 2.158, 12.493], [-8.666, 2.162, 13.91], [-2.154, 2.124, 13.928], [-2.148, 5.241, 13.939], [-0.642, 3.713, 13.97], [-3.641, 3.693, 13.984], [-10.218, 3.66, 13.973], [-7.129, 3.662, 13.983], [-7.127, 0.664, 13.993], [-10.21, 0.673, 13.994], [-3.656, 0.619, 14.016], [-0.644, 0.614, 14.014], [-5.397, 2.163, 16.134], [-5.422, 5.221, 16.142], [-11.925, 2.169, 16.121], [-11.897, 5.219, 16.119], [-8.656, 5.225, 16.17], [-2.15, 2.174, 16.184], [-8.661, 2.164, 16.161], [-2.153, 5.212, 16.19], [-3.775, 3.694, 16.107], [-7.039, 3.686, 16.095], [-10.278, 3.689, 16.085], [-7.038, 0.634, 16.103], [-3.772, 0.623, 16.124], [-10.28, 0.634, 16.097], [-0.539, 3.694, 16.116], [-0.538, 0.625, 16.117], [-11.911, 5.225, 18.312], [-8.658, 5.225, 18.353], [-5.412, 5.223, 18.352], [-2.163, 5.223, 18.388], [-11.912, 2.157, 18.315], [-8.66, 2.157, 18.378], [-5.411, 2.159, 18.347], [-2.161, 2.158, 18.38], [-10.291, 0.625, 18.298], [-7.026, 0.625, 18.313], [-3.796, 0.624, 18.337], [-0.526, 0.623, 18.32], [-10.29, 3.692, 18.29], [-7.028, 3.691, 18.299], [-3.797, 3.692, 18.319], [-0.523, 3.692, 18.327], [-10.288, 3.689, 20.516], [-7.035, 3.689, 20.554], [-3.784, 3.689, 20.576], [-0.53, 3.688, 20.538], [-10.285, 0.624, 20.546], [-7.035, 0.623, 20.564], [-3.788, 0.624, 20.58], [-0.527, 0.625, 20.535], [-8.663, 5.219, 20.602], [-5.409, 5.215, 20.626], [-2.155, 5.224, 20.609], [-11.909, 5.226, 20.554], [-8.662, 2.159, 20.621], [-5.41, 2.165, 20.627], [-2.157, 2.154, 20.611], [-11.907, 2.155, 20.57]]}, "structure_relaxed_in_r2scan": {"lattice_angstrom": [[0.0, 6.132, 0.0], [-13.008, 0.0, 0.0], [4.001, -1.426, 38.838]], "species": ["C", "C", "C", "C", "C", "C", "C", "C", "Ta", "Ta", "Ta", "Ta", "Ta", "Ta", "Ta", "Ta", "Ta", "Ta", "Ta", "Ta", "Ta", "Ta", "Ta", "Ta", "C", "C", "C", "C", "C", "C", "Sb", "Sb", "Ga", "Ga", "Ga", "Sb", "Ga", "Ga", "Sb", "Sb", "Ga", "Ga", "Ga", "Sb", "Sb", "Ga", "Sb", "Sb", "Sb", "Sb", "Ga", "Ga", "Ga", "Sb", "Sb", "Sb", "Ga", "Ga", "Ga", "Sb", "Sb", "Sb", "Ga", "Ga", "Ga", "Sb", "Sb", "Sb", "Ga", "Ga", "Ga", "Sb", "Sb", "Sb", "Ga", "Ga", "Ga", "Sb", "Sb", "Sb", "Ga", "Ga", "Ga", "Sb", "Ga", "Sb", "Ga", "Sb", "Ga", "Ga", "Ga", "Sb", "Ga", "Sb", "Sb", "Ga", "Sb", "Sb", "Sb", "Ga", "Ga", "C", "C", "C", "Ta", "Ta", "Ta", "Ta", "Ta", "Ta", "Ta", "Ta", "Ta", "Ta", "Ta", "Ta", "Ta", "Ta", "Ta", "Ta", "C", "C", "C", "C", "C", "C", "C", "C", "C", "C", "C", "C", "C", "C", "C", "C", "Ta", "Ta", "Ta", "Ta", "Ta", "Ta", "Ta", "Ta", "C", "C", "C", "C", "C", "C", "C", "C", "Ta", "Ta", "Ta", "Ta", "Ta", "Ta", "Ta", "Ta"], "cartesian_positions_angstrom": [[-2.899, 0.531, -16.114], [-2.9, 3.593, -16.073], [-6.168, 3.606, -16.029], [-6.172, 0.532, -16.058], [-12.673, 3.582, -16.044], [-12.661, 0.527, -16.037], [-9.41, 3.598, -16.014], [-9.42, 0.521, -16.022], [-1.253, 5.142, -16.14], [-4.556, 5.147, -16.123], [-11.05, 2.05, -16.083], [-4.559, 2.046, -16.11], [-7.772, 2.067, -16.08], [-11.073, 5.116, -16.076], [-1.257, 2.041, -16.081], [-7.758, 5.153, -16.026], [-2.888, 3.582, -14.0], [-6.035, 3.616, -13.933], [-12.742, 3.625, -13.943], [-2.911, 0.526, -13.981], [-12.741, 0.461, -13.928], [-9.478, 3.64, -13.892], [-6.044, 0.543, -13.924], [-9.495, 0.454, -13.914], [-4.484, 2.1, -13.863], [-4.501, 5.104, -13.826], [-1.269, 5.104, -13.864], [-7.885, 5.139, -13.772], [-11.054, 5.106, -13.77], [-1.312, 2.076, -13.757], [-11.147, 2.013, -12.12], [-7.586, 2.183, -12.028], [-7.346, 5.564, -11.788], [-4.391, 5.877, -11.76], [-1.819, 1.428, -11.652], [-0.061, 4.955, -10.019], [-1.858, 3.028, -9.747], [-10.987, 3.3, -9.778], [-4.245, 4.3, -9.685], [-8.635, 4.673, -9.663], [-6.58, 2.99, -9.614], [-4.241, 6.055, -7.634], [0.025, 6.091, -7.629], [-10.875, 1.629, -7.637], [-2.11, 1.522, -7.571], [-8.705, 0.103, -7.529], [-6.443, 1.432, -7.527], [0.0, 4.599, -5.42], [-8.672, 4.599, -5.42], [-4.336, 4.599, -5.42], [-10.84, 3.066, -5.42], [-6.504, 3.066, -5.42], [-2.168, 3.066, -5.42], [-10.84, 1.533, -3.252], [-6.504, 1.533, -3.252], [-2.168, 1.533, -3.252], [-8.672, 0.0, -3.252], [-4.336, 0.0, -3.252], [0.0, 0.0, -3.252], [-8.672, 4.599, -1.084], [-4.336, 4.599, -1.084], [0.0, 4.599, -1.084], [-6.504, 3.066, -1.084], [-2.168, 3.066, -1.084], [-10.84, 3.066, -1.084], [-6.504, 1.533, 1.084], [-2.168, 1.533, 1.084], [-10.84, 1.533, 1.084], [-4.336, 0.0, 1.084], [0.0, 0.0, 1.084], [-8.672, 0.0, 1.084], [-4.336, 4.599, 3.252], [0.0, 4.599, 3.252], [-8.672, 4.599, 3.252], [-2.168, 3.066, 3.252], [-10.84, 3.066, 3.252], [-6.504, 3.066, 3.252], [-2.168, 1.533, 5.42], [-10.84, 1.533, 5.42], [-6.504, 1.533, 5.42], [0.0, 0.0, 5.42], [-8.672, 0.0, 5.42], [-4.336, 0.0, 5.42], [-0.024, 4.496, 7.534], [-10.797, 3.137, 7.529], [-4.322, 4.529, 7.568], [-6.532, 3.111, 7.558], [-8.661, 4.717, 7.642], [-2.182, 2.919, 7.686], [-12.786, 6.092, 9.58], [-4.617, 6.099, 9.652], [-2.183, 1.166, 9.763], [-8.671, 0.281, 9.739], [-10.908, 1.771, 9.78], [-6.465, 1.813, 9.856], [-1.756, 2.691, 11.824], [-8.69, 5.227, 12.134], [-12.078, 5.234, 12.143], [-5.253, 5.188, 12.188], [-11.834, 2.164, 12.388], [-5.465, 2.169, 12.51], [-8.674, 2.181, 13.929], [-2.145, 2.112, 13.939], [-2.145, 5.266, 13.955], [-0.624, 3.735, 13.972], [-3.622, 3.698, 13.964], [-10.208, 3.652, 13.996], [-7.179, 3.665, 13.997], [-7.183, 0.684, 14.009], [-10.178, 0.69, 14.012], [-3.659, 0.615, 13.996], [-0.639, 0.611, 14.012], [-5.39, 2.172, 16.121], [-5.426, 5.231, 16.12], [-11.941, 2.176, 16.155], [-11.905, 5.232, 16.146], [-8.662, 5.233, 16.149], [-2.141, 2.186, 16.174], [-8.66, 2.177, 16.182], [-2.155, 5.22, 16.192], [-3.78, 3.699, 16.095], [-7.038, 3.701, 16.099], [-10.29, 3.702, 16.098], [-7.043, 0.642, 16.113], [-3.77, 0.635, 16.11], [-10.285, 0.64, 16.105], [-0.526, 3.703, 16.121], [-0.537, 0.635, 16.112], [-11.909, 5.237, 18.314], [-8.658, 5.235, 18.33], [-5.41, 5.236, 18.321], [-2.168, 5.238, 18.375], [-11.913, 2.169, 18.323], [-8.656, 2.167, 18.369], [-5.41, 2.17, 18.326], [-2.168, 2.17, 18.359], [-10.288, 0.633, 18.287], [-7.019, 0.638, 18.296], [-3.814, 0.632, 18.313], [-0.538, 0.638, 18.323], [-10.279, 3.703, 18.294], [-7.016, 3.707, 18.288], [-3.807, 3.697, 18.297], [-0.52, 3.707, 18.316], [-10.293, 3.7, 20.513], [-7.032, 3.704, 20.545], [-3.788, 3.698, 20.56], [-0.528, 3.698, 20.531], [-10.294, 0.634, 20.538], [-7.032, 0.633, 20.567], [-3.791, 0.64, 20.573], [-0.524, 0.64, 20.523], [-8.657, 5.24, 20.582], [-5.42, 5.228, 20.628], [-2.163, 5.243, 20.579], [-11.921, 5.236, 20.549], [-8.649, 2.169, 20.58], [-5.423, 2.169, 20.628], [-2.158, 2.168, 20.587], [-11.903, 2.161, 20.547]]}}, {"contact_face": "(110)", "contact_strains_percent": [-2.8, -2.8], "area_angstrom2": 53.2, "formula": "C26Ga26Sb24Ta33", "electron_barrier_eV": 0.25, "hole_barrier_eV": 0.29, "interface_energy_J_per_m2": 1.42, "k_mesh": [4, 4, 1], "largest_force_eV_per_angstrom": 0.087, "relaxation_settled": true, "thickest_mixed_layer_angstrom": 0.3, "contact_atoms": 59, "contact_atoms_over_3.6_angstrom_from_the_semiconductors": 38, "structure_from_the_learned_potential": {"lattice_angstrom": [[4.336, 6.132, 0.0], [-4.336, 6.132, 0.0], [2.183, 2.603, 39.28]], "species": ["C", "C", "C", "C", "Ta", "Ta", "Ta", "Ta", "Ta", "Ta", "Ta", "C", "C", "Ta", "C", "C", "Ta", "Ta", "Ta", "Ta", "C", "C", "Ga", "Ga", "Ta", "Sb", "Sb", "Sb", "Sb", "Ga", "Ga", "Ga", "Ga", "Sb", "Sb", "Sb", "Sb", "Ga", "Ga", "Sb", "Sb", "Ga", "Ga", "Sb", "Sb", "Ga", "Ga", "Sb", "Sb", "Ga", "Ga", "Sb", "Sb", "Ga", "Ga", "Sb", "Sb", "Ga", "Ga", "Ga", "Ga", "Sb", "Sb", "Sb", "Sb", "Ga", "Ga", "Ga", "Ga", "Sb", "Sb", "Ga", "Ga", "Ta", "Ta", "Ta", "Ta", "C", "C", "C", "C", "Ta", "Ta", "Ta", "Ta", "Ta", "Ta", "Ta", "Ta", "C", "C", "C", "C", "Ta", "Ta", "Ta", "Ta", "C", "C", "C", "C", "Ta", "Ta", "Ta", "Ta", "C", "C", "C", "C"], "cartesian_positions_angstrom": [[-0.021, 9.26, -17.161], [-0.022, 6.214, -17.156], [-4.358, 6.201, -17.142], [-0.022, 3.153, -17.129], [-2.191, 3.136, -17.096], [-2.183, 6.211, -17.093], [-2.184, 9.269, -17.096], [2.142, 6.21, -17.092], [-0.021, 7.742, -15.674], [-0.019, 1.605, -15.567], [-0.02, 10.85, -15.544], [-2.189, 4.677, -15.54], [2.148, 4.675, -15.539], [-0.02, 4.628, -15.52], [-2.169, 7.735, -15.466], [2.126, 7.736, -15.466], [2.106, 3.159, -14.003], [-2.15, 3.162, -14.005], [-2.233, 6.186, -13.984], [2.19, 6.184, -13.989], [-0.021, 0.087, -13.873], [-0.021, 3.12, -13.854], [-0.017, 10.417, -12.704], [-0.012, 5.079, -12.65], [-0.032, 1.593, -12.472], [-1.663, 7.697, -11.674], [1.584, 7.697, -11.686], [0.012, 10.9, -9.919], [0.007, 4.542, -9.929], [-2.097, 9.301, -9.577], [2.12, 9.28, -9.598], [0.003, 6.085, -7.656], [0.005, 0.026, -7.61], [2.148, 7.644, -7.547], [-2.14, 7.645, -7.544], [0.0, 10.731, -5.42], [0.0, 4.599, -5.42], [-2.168, 9.198, -5.42], [-2.168, 3.066, -5.42], [-2.168, 7.665, -3.252], [2.168, 7.665, -3.252], [0.0, 0.0, -3.252], [0.0, 6.132, -3.252], [0.0, 10.731, -1.084], [0.0, 4.599, -1.084], [-2.168, 9.198, -1.084], [-2.168, 3.066, -1.084], [-2.168, 7.665, 1.084], [2.168, 7.665, 1.084], [-4.336, 6.132, 1.084], [0.0, 6.132, 1.084], [0.0, 10.731, 3.252], [0.0, 4.599, 3.252], [2.168, 3.066, 3.252], [-2.168, 3.066, 3.252], [-2.168, 7.665, 5.42], [2.168, 7.665, 5.42], [-4.336, 6.132, 5.42], [0.0, 6.132, 5.42], [2.164, 3.111, 7.522], [-2.172, 3.111, 7.522], [-0.005, 10.754, 7.658], [-0.004, 4.622, 7.658], [2.168, 7.653, 9.63], [-2.169, 7.653, 9.63], [0.0, 12.262, 9.893], [-0.0, 6.131, 9.893], [-2.17, 9.071, 11.774], [2.166, 9.069, 11.775], [-0.005, 11.873, 12.66], [-0.005, 5.741, 12.66], [-0.005, 8.716, 13.093], [-0.005, 2.584, 13.093], [2.162, 4.19, 14.13], [-2.174, 4.19, 14.131], [-2.175, 7.274, 14.205], [2.161, 7.272, 14.204], [-2.175, 5.732, 15.661], [2.161, 5.729, 15.661], [-2.174, 8.814, 15.677], [2.162, 8.812, 15.676], [-0.006, 11.879, 15.788], [-0.006, 5.747, 15.788], [-0.006, 8.812, 15.822], [-0.005, 2.68, 15.822], [2.162, 4.213, 17.235], [-2.174, 4.213, 17.229], [2.161, 7.275, 17.248], [-2.175, 7.278, 17.249], [-0.008, 1.133, 17.334], [-0.009, 7.265, 17.334], [-0.009, 10.356, 17.339], [-0.007, 4.224, 17.339], [-0.002, 2.676, 18.947], [-0.002, 5.744, 18.955], [-0.008, 8.808, 18.946], [-0.009, 11.876, 18.955], [2.161, 5.743, 18.895], [2.161, 8.805, 18.88], [-2.175, 5.744, 18.883], [-2.175, 8.81, 18.894], [-2.174, 4.208, 20.477], [-2.174, 7.26, 20.528], [2.162, 4.214, 20.524], [2.162, 7.288, 20.53], [-0.007, 7.278, 20.558], [-0.008, 10.34, 20.552], [-0.007, 1.146, 20.559], [-0.007, 4.207, 20.552]]}, "structure_relaxed_in_r2scan": {"lattice_angstrom": [[4.336, 6.132, 0.0], [-4.336, 6.132, 0.0], [2.182, 2.637, 39.208]], "species": ["C", "C", "C", "C", "Ta", "Ta", "Ta", "Ta", "Ta", "Ta", "Ta", "C", "C", "Ta", "C", "C", "Ta", "Ta", "Ta", "Ta", "C", "C", "Ga", "Ga", "Ta", "Sb", "Sb", "Sb", "Sb", "Ga", "Ga", "Ga", "Ga", "Sb", "Sb", "Sb", "Sb", "Ga", "Ga", "Sb", "Sb", "Ga", "Ga", "Sb", "Sb", "Ga", "Ga", "Sb", "Sb", "Ga", "Ga", "Sb", "Sb", "Ga", "Ga", "Sb", "Sb", "Ga", "Ga", "Ga", "Ga", "Sb", "Sb", "Sb", "Sb", "Ga", "Ga", "Ga", "Ga", "Sb", "Sb", "Ga", "Ga", "Ta", "Ta", "Ta", "Ta", "C", "C", "C", "C", "Ta", "Ta", "Ta", "Ta", "Ta", "Ta", "Ta", "Ta", "C", "C", "C", "C", "Ta", "Ta", "Ta", "Ta", "C", "C", "C", "C", "Ta", "Ta", "Ta", "Ta", "C", "C", "C", "C"], "cartesian_positions_angstrom": [[-0.016, 9.166, -17.111], [-0.015, 6.104, -17.104], [-4.352, 6.097, -17.119], [-0.015, 3.042, -17.119], [-2.199, 3.029, -17.077], [-2.162, 6.119, -17.083], [-2.168, 9.16, -17.077], [2.131, 6.119, -17.084], [-0.016, 7.635, -15.651], [-0.015, 1.5, -15.545], [-0.016, 10.751, -15.536], [-2.183, 4.578, -15.517], [2.152, 4.578, -15.517], [-0.016, 4.504, -15.532], [-2.171, 7.629, -15.462], [2.14, 7.629, -15.464], [2.076, 3.055, -13.994], [-2.109, 3.053, -13.995], [-2.24, 6.082, -13.986], [2.21, 6.083, -13.986], [-0.014, -0.05, -13.843], [-0.017, 3.042, -13.834], [-0.017, 10.175, -12.708], [-0.013, 5.07, -12.608], [-0.02, 1.463, -12.453], [-1.702, 7.642, -11.645], [1.663, 7.641, -11.644], [-0.0, 10.986, -9.961], [-0.0, 4.489, -9.909], [-2.061, 9.306, -9.558], [2.062, 9.305, -9.562], [-0.004, 6.058, -7.669], [-0.004, 0.048, -7.598], [2.124, 7.645, -7.534], [-2.131, 7.644, -7.533], [0.0, 10.731, -5.42], [0.0, 4.599, -5.42], [-2.168, 9.198, -5.42], [-2.168, 3.066, -5.42], [-2.168, 7.665, -3.252], [2.168, 7.665, -3.252], [0.0, 0.0, -3.252], [0.0, 6.132, -3.252], [0.0, 10.731, -1.084], [0.0, 4.599, -1.084], [-2.168, 9.198, -1.084], [-2.168, 3.066, -1.084], [-2.168, 7.665, 1.084], [2.168, 7.665, 1.084], [-4.336, 6.132, 1.084], [0.0, 6.132, 1.084], [0.0, 10.731, 3.252], [0.0, 4.599, 3.252], [2.168, 3.066, 3.252], [-2.168, 3.066, 3.252], [-2.168, 7.665, 5.42], [2.168, 7.665, 5.42], [-4.336, 6.132, 5.42], [0.0, 6.132, 5.42], [2.168, 3.105, 7.518], [-2.167, 3.103, 7.52], [0.001, 10.751, 7.63], [-0.0, 4.62, 7.629], [2.167, 7.632, 9.602], [-2.168, 7.635, 9.598], [0.001, 12.24, 9.866], [-0.002, 6.106, 9.867], [-2.168, 9.107, 11.712], [2.167, 9.093, 11.723], [0.002, 11.862, 12.617], [-0.002, 5.729, 12.616], [-0.006, 8.558, 13.044], [0.004, 2.424, 13.043], [2.166, 4.148, 14.046], [-2.167, 4.139, 14.062], [-2.169, 7.21, 14.196], [2.167, 7.216, 14.192], [-2.169, 5.672, 15.654], [2.166, 5.666, 15.639], [-2.169, 8.748, 15.637], [2.167, 8.746, 15.648], [-0.004, 11.807, 15.787], [0.0, 5.675, 15.789], [-0.004, 8.728, 15.787], [0.002, 2.595, 15.787], [2.167, 4.134, 17.218], [-2.17, 4.134, 17.244], [2.167, 7.209, 17.253], [-2.169, 7.223, 17.26], [-0.001, 1.062, 17.278], [-0.002, 7.194, 17.279], [-0.005, 10.286, 17.284], [0.003, 4.153, 17.285], [0.0, 2.605, 18.88], [-0.008, 5.675, 18.891], [-0.003, 8.737, 18.88], [0.005, 11.807, 18.891], [2.167, 5.678, 18.896], [2.167, 8.736, 18.894], [-2.169, 5.675, 18.886], [-2.169, 8.737, 18.907], [-2.17, 4.135, 20.473], [-2.17, 7.175, 20.526], [2.167, 4.141, 20.476], [2.166, 7.249, 20.526], [-0.001, 7.208, 20.492], [-0.007, 10.268, 20.481], [-0.002, 1.075, 20.492], [0.004, 4.135, 20.481]]}}], "notes_on_the_results": {"notes": ["at electron barriers under 0.20 eV the Fermi level is inside r²SCAN's own conduction band, whose electrons may hold the barrier up", "the search could add or remove atoms at the chemical potentials given, as if from a reservoir, and the interface energy includes what that gained; had the two crystals been their only source, with pure elements left over, the same cells would give 2.14 J/m², or less if those elements reacted in turn", "the calculated gap is 0.2 to 0.4 eV narrower than the measured one"]}, "run_times": ["structure search with the learned potential PET-MAD, 3 runs (109 to 164 atoms): 622 to 1,024 s each on 16 vCPUs (AMD EPYC).", "r²SCAN relaxation in our DFT code, 2 runs (109 to 160 atoms): 152 to 346 s each on 16 vCPUs (AMD EPYC).", "r²SCAN single point in our DFT code (160 atoms): 551 s on 16 vCPUs (AMD EPYC).", "r²SCAN single point in our DFT code (109 atoms): 181 s on 16 vCPUs (Intel Xeon)."]}